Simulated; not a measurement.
{"formula": "CrPd3Au2", "space_group": "Cmmm", "property": "altermagnetism and spin splitting", "method": {"name": "r²SCAN", "program": "dft", "known_error": "Its classing of a given order agreed with a second analysis for all 137 antiferromagnets in our tests, so it is as sure as the calculated order and structure."}, "notes": ["The values leave out spin–orbit coupling.", "The remaining notes are on the crystal's structure and ground state.", "r²SCAN puts the magnetic metals Cr, Fe and Co too low in energy beside many of their compounds, so one that has been made can seem unstable, most of all where that element is among its competing phases.", "r²SCAN can give a metal moments that are too large, or that the real one lacks, and can choose the wrong order."], "values": {"is_altermagnet": false, "largest_spin_moment_within_a_sphere_μB": 3.53}, "structure": {"cell": {"a": 3.997, "b": 12.071, "c": 3.905}, "sites": [["Cr", "2a", 0, 0, 0], ["Pd", "2c", 0.5, 0, 0.5], ["Pd", "4j", 0, 0.1638, 0.5], ["Au", "4i", 0, 0.337, 0]], "relaxed_in": "r²SCAN", "starting_structure": "a guess, made by putting other elements into another crystal's structure, and relaxing or resizing it with learned potentials"}, "ground_state": {"method": "r²SCAN", "program": "dft", "energy_above_hull_meV_per_atom": 1, "magnetic_order": "antiferromagnetic"}, "notes_on_the_results": {"notes": ["In the calculated order, spins are opposed in all of the Cr–Cr pairs at 3.90 Å and in all at 4.00 Å. The real crystal's pattern can be another.", "It isn't an altermagnet, since a translation takes one spin's atoms to the other's, which makes the two spins' bands the same at every k-point. None of the orders that were searched is one."]}}